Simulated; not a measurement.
{"formula": "CsRbKBi", "space_group": "F-43m", "property": "refractive index and optical absorption", "method": {"name": "r²SCAN+rVV10 by independent particles, moved to HSE06's gap, without excitons, local fields, phonons or spin–orbit coupling", "program": "dft", "known_error": "In our test on PbTe, whose gap spin–orbit coupling nearly closes, this method falsely made it a solar cell of 28% efficiency."}, "notes": ["The onsets share the error of HSE06's gap. In our tests on 56 compounds of Tl, Pb or Bi, HSE06 without spin–orbit coupling missed the measured gap by 0.5 eV on average, and was usually too wide.", "The remaining notes are on the crystal's structure and ground state.", "The ground state's two gaps alone don't show whether spin–orbit coupling has inverted the bands.", "Without spin–orbit coupling, the gap in r²SCAN+rVV10 of a compound of Pb, Bi or Po can be far wider than the real one, as it is in PbTe and Bi₂Te₃.", "With spin–orbit coupling a gap in r²SCAN+rVV10 is usually too narrow, unless the bands are inverted, so it needn't be nearer the real one than the gap without."], "caution": "Some of these results are doubtful; see the notes after them.", "values": {"refractive_index_at_long_wavelengths": 2.77, "electronic_permittivity": 7.65, "refractive_index_at_589_nm": 3.38, "abbe_number": null, "onset_of_direct_absorption_at_1_per_μm_eV": 1.09, "onset_above_band_gap_eV": 0.05, "onset_of_direct_absorption_at_10_per_μm_eV": 1.75, "direct_absorption_at_589_nm_per_μm": 20, "efficiency_of_an_ideal_solar_cell_0.5_μm_thick_by_direct_absorption_percent": 30.1}, "structure": {"cell": {"a": 8.823}, "sites": [["Cs", "4a", 0, 0, 0], ["Rb", "4c", 0.25, 0.25, 0.25], ["K", "4d", 0.75, 0.75, 0.75], ["Bi", "4b", 0.5, 0.5, 0.5]], "relaxed_in": "r²SCAN+rVV10", "starting_structure": "a calculated one from the Open Quantum Materials Database"}, "ground_state": {"method": "r²SCAN+rVV10", "program": "dft", "energy_above_hull_meV_per_atom": 1, "magnetic_order": "none"}, "notes_on_the_results": {"notes": ["Spin–orbit coupling takes much of HSE06's gap, so this spectrum, which lacks it, may be far from the real one.", "Every transition is moved up by 0.01 eV, which makes the least direct gap 1.05 eV, as in HSE06. That is also its band gap.", "The transition across r²SCAN+rVV10's least direct gap, at Γ, is allowed: its Kane energy 2|p|²/m is 6.73 eV, as a mean over polarisations. That is summed over the 3 transitions within about 0.03 eV of the lowest.", "Up to 8 eV, the mean ε₂, smoothed by 0.1 eV, has peaks of 12 at 2.8 eV and 2.9 at 5.7 eV.", "Light of 589 nm lies above the direct gap, so the index there is the real part of a complex one, which we haven't tested and which can change fast with the wavelength. The index doesn't rise from 656 nm to 486, where it is 3.42 and 3.41, so it has no Abbe number.", "Sunlight (AM1.5G) offers 45.9 mA/cm² above the band gap of 1.05 eV, of which a film 500 nm thick on a mirror, with no reflection at its front, absorbs 43.4. With only the radiative loss of a perfect absorber with that gap, a film's efficiency would be 30.1%.", "Spin–orbit coupling, which is left out, narrows the least direct gap by 0.48 eV, and may move the onsets by as much. A solar cell's efficiency could be far from this one.", "Spin–orbit coupling may invert these bands, which would make this spectrum's edge false."]}, "run_times": {"this_property": ["HSE06 single point with band energies (4 atoms, 5×5×5 k-mesh, bands at 3 k-points): 26 s on 16 vCPUs (Intel Xeon).", "r²SCAN+rVV10 single point with independent-particle optics (4 atoms, 5×5×5 k-mesh, 50 bands, k·p interpolation between the k-points): 18 s on 4 vCPUs (Intel Xeon).", "r²SCAN+rVV10 single point with independent-particle optics (4 atoms, 5×5×5 k-mesh, 1 k-point for the optics, 9 empty bands): 17 s on 4 vCPUs (Intel Xeon).", "Together these used 9.3 vCPU-minutes."]}}